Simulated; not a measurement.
{"formula": "PdPTe", "space_group": "Pbcn", "property": "band gap", "method": {"name": "HSE06, without phonons or spin–orbit coupling, but for the values that name the coupling", "program": "dft", "known_error": "In our tests on nine compounds of Pd, Pt or Ir without moments, none an oxide, fluoride or chloride, HSE06 missed the measured gap by 0.3 eV on average, either way."}, "notes": ["The change that spin–orbit coupling makes to the gap is from HSE06 made self-consistent with it."], "caution": "The crystal's structure or ground state is in some doubt; see the notes after the results.", "values": {"band_gap_eV": 0.91, "gap_type": "direct", "valence_top_at": "Γ", "conduction_bottom_at": "Γ", "least_direct_gap_eV": 0.91, "band_gap_with_spin_orbit_eV": 0.92, "gap_type_with_spin_orbit": "indirect, but nearly direct", "least_direct_gap_with_spin_orbit_eV": 0.93}, "structure": {"cell": {"a": 14.175, "b": 6.101, "c": 6.16}, "sites": [["Pd", "8d", 0.1042, 0.2317, 0.1441], ["P", "8d", 0.0753, 0.1144, 0.7884], ["Te", "8d", 0.1563, 0.3698, 0.5266]], "relaxed_in": "r²SCAN+rVV10", "starting_structure": "a guess, made by putting other elements into another crystal's structure, and relaxing or resizing it with learned potentials"}, "ground_state": {"method": "r²SCAN+rVV10", "program": "dft", "energy_above_hull_meV_per_atom": 87, "band_gap_eV": 0.46, "band_gap_with_spin_orbit_eV": 0.46, "magnetic_order": "none"}, "notes_on_the_results": {"notes": ["The remaining notes are on the crystal's structure and ground state.", "Learned potentials relaxed some other structures of this formula and put them higher, and DFT didn't calculate them, so one may still be lower."]}, "run_times": {"this_property": ["HSE06 single point with band energies (24 atoms, 36 k-points, bands at 8 k-points): 60 s on 32 vCPUs (Intel Xeon).", "HSE06 single point with band energies (24 atoms, 8 k-points, bands at 2 k-points): 18 s on 16 vCPUs (AMD EPYC).", "HSE06 single point (24 atoms, 36 k-points): 73 s on 32 vCPUs (Intel Xeon).", "HSE06+SOC single point with band energies (24 atoms, 8 k-points, bands at 2 k-points): 2.5 min on 32 vCPUs (Intel Xeon).", "Together these used 2.6 vCPU-hours."]}}